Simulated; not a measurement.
{"material": "amorphous SiO₂/largely crystalline HfO₂ with an oxide layer of 75% Sn and 25% Ce", "family": "dipole layers between amorphous silica and largely crystalline hafnia", "design": {"dopant": "Sn", "codopant": "Ce", "share": 25}, "added_cations_1e14_per_cm2": {"Ce": 1.81, "Sn": 5.44}, "method": "Learned potentials made this structure. NEP89 quenched the two films, and PET-MAD relaxed them, and then, with every mass set to 25 u, melted the middle of the stack at 5000 K, held it at 3200 K for 4.5 ps, cooled it to 1400 K in 9 ps and then to 100 K, and relaxed it. r²SCAN at 500 eV (PAW, Γ point, dipole correction) then relaxed it for up to 12 steps, towards 0.12 eV/Å. Atoms tagged 0 stayed where the potentials put them, and those tagged 2 moved as one body. The undoped stacks' and crystalline oxides' values were calculated beforehand in the DFT code, with the same PAW files. A threshold shift is the vacuum step of a blank, which is the same stack with a layer of HfO₂, less this stack's.", "check_against_measurements": "This method missed its check: for six elements, differences between mean shifts were 0.32 V off, where 0.25 was allowed and predicting no change gives 0.44. That supports a large change's direction, and not its size. The other quantities are unchecked. No measured shift was compared for Ce. No measured shift was compared for Sn.", "limits": "There is no silicon channel, gate metal or fixed charge, and the layer was put at the interface by hand. The potentials have no explicit long-range electrostatics. PET-MAD's energies favour large dipoles more than r²SCAN's do, so it probably exaggerates differences between layers. The slab's free faces can set its gap. The melt's height is fixed by an assumed volume for each oxide, which the added thickness mostly repeats.", "note": "This is one small glass. Its step scatters from glass to glass by 0.6 to 1.2 V, depending on the layer, so only the mean of many is a prediction. A state's shares are as the DFT code divides it among the atoms, and another division would give other shares.", "zero_of_the_shifts": "The blank only adds HfO₂ to HfO₂, which should shift nothing, yet its vacuum step lies 0.26 ± 0.05 V from that of the stack with no layer, for an unknown cause. So the zero of these shifts is unsure by about that much, and those from the blank were mostly more negative than the measured ones. This layer's mean shift is negative from the blank and positive from the stack with no layer, so the calculation doesn't show which way it moves a threshold.", "threshold_shift_of_all_cells_V": {"mean": -0.17, "standard_error": 0.061, "cells": 120, "mean_from_the_stack_with_no_layer": 0.108}, "r2SCAN": {"vacuum_step_hafnia_less_silica_eV": -0.29, "slab_gap_eV": 0.889, "highest_filled_state_shares": {"O": 0.94, "Si": 0.0, "Hf": 0.05, "Ce": 0.0, "Sn": 0.0}, "lowest_empty_state_shares": {"O": 0.04, "Si": 0.0, "Hf": 0.0, "Ce": 0.96, "Sn": 0.0}, "threshold_shift_V": -0.457, "largest_force_left_eV_per_angstrom": 0.105, "dopants": {"Ce": {"effective_coordination_number": 4.59, "oxygen_bond_angstrom": 2.209, "share_of_its_oxygens_on_Si": 0.1, "share_of_its_oxygens_on_Hf": 0.7}, "Sn": {"effective_coordination_number": 4.47, "oxygen_bond_angstrom": 1.994, "share_of_its_oxygens_on_Si": 0.35, "share_of_its_oxygens_on_Hf": 0.43}}, "Si_O_Si_bridges": 43, "oxygens_on_one_Si": 10, "O_O_bonds": 0}, "structure_from_the_learned_potentials": {"cell_angstrom": [10.5, 10.5, 29.0], "elements": "O Si Si O Si Si O O O O O O O O Si Si O Si O O Si O Si O O O O O O O O O Si Si Si Si O Si O O O O O O O O O Si Si Si O O Si O Si Si Si O O Si O Si O O O O O O O O Si O O O O Hf O Hf Hf O O Hf O O Hf O O O O O O O O O Hf O O O O Hf Hf O Hf Hf Hf O O Hf O Hf O O Hf Hf Hf O Hf O Hf Hf O Hf O O O O O O O O O O O O Hf O O Hf O O Hf Hf O O O Ce O Sn O O O O Sn O O O O Sn Sn Sn O O Sn O O Ce O O", "tags": "001111010100100111101010100001111000001110011111100001000101111000001001212112212111211222221112121212211222212222211212111111122121111222211212111111111111111111111111", "positions_angstrom": [[3.792, 8.636, 7.585], [7.759, 6.128, 5.852], [9.531, 1.004, 9.223], [5.139, 10.376, 13.009], [0.04, 8.668, 8.846], [2.14, 9.454, 11.027], [2.529, 9.743, 5.656], [3.908, 4.953, 9.697], [0.84, 8.974, 7.459], [9.723, 7.297, 8.971], [9.82, 1.981, 7.987], [0.315, 0.647, 5.967], [0.976, 8.536, 10.248], [5.934, 2.507, 5.561], [5.158, 8.145, 8.326], [5.853, 9.095, 13.771], [8.105, 1.282, 9.966], [3.196, 1.105, 9.019], [4.791, 2.305, 12.242], [5.305, 6.587, 7.944], [1.163, 0.694, 13.38], [7.894, 6.068, 7.463], [3.129, 5.338, 11.041], [7.062, 10.428, 5.516], [6.486, 3.16, 9.723], [6.581, 5.103, 5.404], [7.075, 1.338, 7.714], [5.059, 8.904, 5.278], [7.426, 7.683, 5.443], [5.122, 8.17, 9.933], [3.259, 8.541, 11.709], [5.772, 0.716, 10.466], [7.505, 4.149, 10.547], [0.003, 4.905, 5.991], [1.467, 10.311, 6.74], [2.9, 5.617, 5.785], [6.392, 8.9, 7.584], [5.436, 4.038, 5.869], [1.645, 5.91, 10.837], [4.205, 6.282, 11.804], [0.028, 1.315, 10.469], [0.161, 3.307, 5.838], [8.515, 2.015, 5.665], [8.61, 3.555, 11.67], [3.034, 1.242, 17.208], [1.267, 10.033, 12.237], [2.964, 2.251, 10.191], [5.793, 1.002, 12.069], [6.196, 1.621, 9.104], [7.073, 1.446, 6.095], [10.377, 5.223, 7.59], [4.625, 1.343, 8.293], [3.629, 8.592, 5.949], [8.55, 4.941, 9.59], [6.535, 8.962, 5.944], [9.963, 1.967, 6.367], [4.356, 5.309, 8.209], [2.288, 1.756, 12.856], [9.2, 5.596, 5.27], [3.224, 2.481, 11.775], [2.94, 10.292, 9.943], [4.678, 7.812, 11.452], [9.536, 9.914, 8.913], [1.372, 5.433, 5.317], [4.016, 4.548, 5.198], [2.956, 5.472, 7.41], [5.168, 4.098, 7.484], [2.117, 0.875, 7.814], [10.168, 1.323, 13.349], [3.246, 7.139, 5.377], [9.157, 5.873, 8.442], [7.291, 1.213, 12.717], [4.28, 7.571, 23.802], [1.513, 6.802, 19.258], [0.782, 10.385, 23.757], [1.21, 1.013, 16.754], [7.518, 7.67, 16.423], [0.782, 3.765, 22.267], [4.282, 9.017, 22.28], [7.633, 6.344, 20.014], [6.034, 5.18, 21.786], [2.529, 5.158, 19.68], [3.409, 5.641, 14.828], [3.043, 4.077, 12.065], [4.281, 3.764, 22.27], [5.276, 1.47, 18.805], [10.264, 1.346, 18.329], [6.034, 10.43, 21.796], [0.781, 5.13, 23.742], [7.78, 10.384, 23.757], [7.784, 5.131, 23.742], [2.532, 5.179, 21.786], [4.367, 4.093, 20.168], [7.8, 9.113, 20.159], [2.514, 8.477, 19.097], [7.779, 2.327, 23.798], [9.318, 5.149, 14.672], [7.779, 7.571, 23.801], [6.439, 6.02, 14.227], [6.031, 6.426, 23.372], [7.725, 7.765, 18.581], [4.28, 2.325, 23.8], [0.782, 9.018, 22.283], [8.656, 9.236, 15.84], [5.956, 10.391, 19.65], [2.532, 2.65, 21.985], [9.532, 7.904, 21.991], [7.782, 9.018, 22.281], [9.53, 10.43, 21.801], [5.624, 5.6, 19.789], [6.031, 7.904, 21.989], [2.531, 10.431, 21.798], [9.531, 6.425, 23.372], [9.53, 1.183, 23.381], [2.531, 6.426, 23.372], [0.796, 9.309, 20.078], [9.466, 5.267, 19.647], [0.782, 2.327, 23.797], [9.575, 10.298, 19.549], [6.031, 1.179, 23.379], [9.474, 4.321, 17.752], [9.756, 5.951, 16.393], [5.77, 0.809, 15.554], [2.943, 4.342, 17.941], [7.882, 1.036, 19.496], [3.492, 7.815, 17.254], [4.321, 3.366, 15.67], [9.531, 2.652, 21.987], [4.286, 10.383, 23.754], [9.132, 6.497, 12.069], [4.283, 5.13, 23.743], [1.189, 5.923, 16.291], [6.698, 5.073, 11.609], [9.462, 6.792, 18.27], [2.456, 4.28, 16.114], [9.532, 5.179, 21.785], [6.03, 2.651, 21.986], [7.78, 3.766, 22.268], [2.532, 7.905, 21.99], [6.088, 6.36, 17.956], [8.48, 2.564, 18.341], [2.531, 1.181, 23.38], [8.068, 3.771, 19.93], [0.782, 7.571, 23.801], [4.843, 8.506, 14.922], [1.922, 8.083, 15.613], [1.406, 0.053, 14.856], [7.389, 1.836, 15.084], [0.714, 4.239, 20.13], [8.97, 9.372, 17.871], [4.207, 9.349, 20.077], [7.048, 2.689, 16.964], [0.486, 6.913, 12.073], [10.118, 7.943, 15.596], [5.872, 8.095, 12.464], [1.167, 2.804, 15.894], [1.492, 7.501, 13.577], [9.04, 1.643, 11.796], [5.411, 7.782, 16.696], [4.886, 1.916, 16.954], [1.527, 9.399, 17.392], [6.115, 9.128, 18.062], [8.018, 5.194, 13.229], [4.032, 6.69, 19.821], [8.897, 0.783, 15.79], [4.96, 4.683, 13.874], [7.35, 9.333, 14.294], [7.042, 3.488, 14.076]]}, "structure_after_r2SCAN": {"cell_angstrom": [10.5, 10.5, 29.0], "elements": "O Si Si O Si Si O O O O O O O O Si Si O Si O O Si O Si O O O O O O O O O Si Si Si Si O Si O O O O O O O O O Si Si Si O O Si O Si Si Si O O Si O Si O O O O O O O O Si O O O O Hf O Hf Hf O O Hf O O Hf O O O O O O O O O Hf O O O O Hf Hf O Hf Hf Hf O O Hf O Hf O O Hf Hf Hf O Hf O Hf Hf O Hf O O O O O O O O O O O O Hf O O Hf O O Hf Hf O O O Ce O Sn O O O O Sn O O O O Sn Sn Sn O O Sn O O Ce O O", "tags": "001111010100100111101010100001111000001110011111100001000101111000001001212112212111211222221112121212211222212222211212111111122121111222211212111111111111111111111111", "positions_angstrom": [[3.792, 8.636, 7.585], [7.759, 6.128, 5.852], [9.504, 1.005, 9.215], [5.089, 10.456, 12.945], [0.03, 8.677, 8.84], [2.113, 9.492, 11.02], [2.529, 9.743, 5.656], [3.912, 4.966, 9.697], [0.84, 8.974, 7.459], [9.716, 7.304, 8.956], [9.82, 1.981, 7.987], [0.315, 0.647, 5.967], [0.959, 8.571, 10.235], [5.934, 2.507, 5.561], [5.158, 8.145, 8.326], [5.843, 9.196, 13.687], [8.074, 1.287, 9.943], [3.194, 1.122, 9.013], [4.786, 2.394, 12.181], [5.305, 6.587, 7.944], [1.144, 0.78, 13.321], [7.894, 6.068, 7.463], [3.106, 5.389, 11.015], [7.062, 10.428, 5.516], [6.474, 3.178, 9.697], [6.581, 5.103, 5.404], [7.075, 1.338, 7.714], [5.059, 8.904, 5.278], [7.426, 7.683, 5.443], [5.097, 8.209, 9.918], [3.246, 8.607, 11.711], [5.755, 0.738, 10.446], [7.481, 4.181, 10.508], [0.003, 4.905, 5.991], [1.467, 10.311, 6.74], [2.9, 5.617, 5.785], [6.392, 8.9, 7.584], [5.436, 4.038, 5.869], [1.624, 5.952, 10.786], [4.178, 6.341, 11.77], [-0.01, 1.34, 10.456], [0.161, 3.307, 5.838], [8.515, 2.015, 5.665], [8.585, 3.611, 11.64], [3.016, 1.324, 17.108], [1.224, 10.103, 12.2], [2.95, 2.293, 10.156], [5.765, 1.079, 12.031], [6.201, 1.631, 9.098], [7.073, 1.446, 6.095], [10.377, 5.223, 7.59], [4.625, 1.343, 8.293], [3.629, 8.592, 5.949], [8.563, 4.916, 9.558], [6.535, 8.962, 5.944], [9.963, 1.967, 6.367], [4.356, 5.309, 8.209], [2.305, 1.804, 12.816], [9.2, 5.596, 5.27], [3.216, 2.551, 11.734], [2.924, 10.32, 9.94], [4.652, 7.868, 11.434], [9.519, 9.92, 8.897], [1.372, 5.433, 5.317], [4.016, 4.548, 5.198], [2.956, 5.472, 7.41], [5.168, 4.098, 7.484], [2.117, 0.875, 7.814], [10.168, 1.444, 13.29], [3.246, 7.139, 5.377], [9.157, 5.873, 8.442], [7.256, 1.308, 12.677], [4.262, 7.758, 23.645], [1.448, 6.929, 19.103], [0.765, 10.572, 23.6], [1.19, 1.142, 16.659], [7.48, 7.849, 16.285], [0.764, 3.952, 22.11], [4.265, 9.204, 22.123], [7.621, 6.523, 19.863], [6.016, 5.367, 21.628], [2.483, 5.296, 19.53], [3.42, 5.778, 14.746], [3.002, 4.135, 12.04], [4.264, 3.952, 22.112], [5.234, 1.665, 18.705], [10.258, 1.508, 18.208], [6.016, 10.617, 21.638], [0.764, 5.318, 23.585], [7.762, 10.572, 23.599], [7.766, 5.319, 23.585], [2.514, 5.366, 21.629], [4.358, 4.308, 19.991], [7.788, 9.29, 20.002], [2.505, 8.588, 19.023], [7.762, 2.514, 23.641], [9.37, 5.27, 14.488], [7.762, 7.759, 23.643], [6.464, 6.163, 14.131], [6.013, 6.614, 23.215], [7.722, 7.935, 18.441], [4.262, 2.512, 23.643], [0.764, 9.206, 22.125], [8.656, 9.374, 15.724], [5.94, 10.576, 19.516], [2.515, 2.838, 21.828], [9.514, 8.091, 21.833], [7.764, 9.205, 22.124], [9.513, 10.618, 21.643], [5.576, 5.836, 19.676], [6.013, 8.091, 21.832], [2.513, 10.618, 21.64], [9.513, 6.613, 23.215], [9.512, 1.371, 23.224], [2.514, 6.614, 23.215], [0.779, 9.463, 19.926], [9.456, 5.438, 19.496], [0.764, 2.514, 23.64], [9.562, 10.465, 19.419], [6.013, 1.367, 23.222], [9.474, 4.468, 17.58], [9.742, 6.073, 16.246], [5.712, 0.948, 15.443], [2.868, 4.442, 17.796], [7.863, 1.201, 19.328], [3.471, 7.976, 17.153], [4.267, 3.475, 15.556], [9.513, 2.839, 21.829], [4.268, 10.57, 23.597], [9.066, 6.601, 11.93], [4.265, 5.318, 23.585], [1.172, 6.059, 16.159], [6.667, 5.137, 11.524], [9.424, 6.936, 18.085], [2.408, 4.406, 15.974], [9.515, 5.366, 21.627], [6.012, 2.839, 21.829], [7.763, 3.953, 22.11], [2.514, 8.092, 21.833], [6.053, 6.518, 17.814], [8.471, 2.725, 18.201], [2.514, 1.369, 23.223], [8.078, 3.939, 19.77], [0.764, 7.758, 23.644], [4.822, 8.623, 14.826], [1.899, 8.213, 15.539], [1.368, 0.137, 14.789], [7.34, 1.96, 15.007], [0.686, 4.382, 19.971], [8.985, 9.516, 17.731], [4.207, 9.52, 19.926], [7.004, 2.851, 16.846], [0.43, 6.916, 12.028], [10.102, 8.069, 15.456], [5.87, 8.177, 12.4], [1.163, 2.894, 15.731], [1.467, 7.551, 13.471], [9.004, 1.706, 11.766], [5.386, 7.954, 16.603], [4.84, 2.051, 16.854], [1.486, 9.512, 17.254], [6.105, 9.317, 17.915], [7.99, 5.299, 13.127], [3.955, 6.895, 19.665], [8.861, 0.931, 15.687], [4.968, 4.803, 13.838], [7.34, 9.482, 14.167], [7.029, 3.62, 14.008]]}, "run_times": ["melt and quench of 2 cells with the learned potential PET-MAD, 64 runs (168 atoms): 2,030 to 7,468 s each on 4 vCPUs (AMD EPYC, Intel Xeon).", "r²SCAN relaxation, 128 runs (168 atoms): 374 to 7,427 s each on 16 vCPUs (AMD EPYC, Intel Xeon).", "HSE06 single point, 3 runs (168 atoms): 549 to 1,929 s each on 16 vCPUs (AMD EPYC, Intel Xeon)."]}